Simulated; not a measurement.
{"material": "amorphous SiO₂/largely crystalline HfO₂ with an oxide layer of Sn", "family": "dipole layers between amorphous silica and largely crystalline hafnia", "design": {"dopant": "Sn", "codopant": null, "share": 50}, "added_cations_1e14_per_cm2": {"Sn": 7.26}, "method": "Learned potentials made this structure. NEP89 quenched the two films, and PET-MAD relaxed them, and then, with every mass set to 25 u, melted the middle of the stack at 5000 K, held it at 3200 K for 4.5 ps, cooled it to 1400 K in 9 ps and then to 100 K, and relaxed it. r²SCAN at 500 eV (PAW, Γ point, dipole correction) then relaxed it for up to 12 steps, towards 0.12 eV/Å. Atoms tagged 0 stayed where the potentials put them, and those tagged 2 moved as one body. The undoped stacks' and crystalline oxides' values were calculated beforehand in the DFT code, with the same PAW files. A threshold shift is the vacuum step of a blank, which is the same stack with a layer of HfO₂, less this stack's.", "check_against_measurements": "This method missed its check: for six elements, differences between mean shifts were 0.32 V off, where 0.25 was allowed and predicting no change gives 0.44. That supports a large change's direction, and not its size. The other quantities are unchecked. No measured shift was compared for Sn.", "limits": "There is no silicon channel, gate metal or fixed charge, and the layer was put at the interface by hand. The potentials have no explicit long-range electrostatics. PET-MAD's energies favour large dipoles more than r²SCAN's do, so it probably exaggerates differences between layers. The slab's free faces can set its gap. The melt's height is fixed by an assumed volume for each oxide, which the added thickness mostly repeats.", "note": "This is one small glass. Its step scatters from glass to glass by 0.6 to 1.2 V, depending on the layer, so only the mean of many is a prediction. A state's shares are as the DFT code divides it among the atoms, and another division would give other shares.", "zero_of_the_shifts": "The blank only adds HfO₂ to HfO₂, which should shift nothing, yet its vacuum step lies 0.26 ± 0.05 V from that of the stack with no layer, for an unknown cause. So the zero of these shifts is unsure by about that much, and those from the blank were mostly more negative than the measured ones. This layer's mean shift is negative from the blank and positive from the stack with no layer, so the calculation doesn't show which way it moves a threshold.", "threshold_shift_of_all_cells_V": {"mean": -0.005, "standard_error": 0.066, "cells": 121, "mean_from_the_stack_with_no_layer": 0.246}, "r2SCAN": {"vacuum_step_hafnia_less_silica_eV": -2.12, "slab_gap_eV": 2.763, "highest_filled_state_shares": {"Si": 0.0, "O": 0.95, "Hf": 0.05, "Sn": 0.0}, "lowest_empty_state_shares": {"Si": 0.04, "O": 0.6, "Hf": 0.03, "Sn": 0.33}, "threshold_shift_V": 0.341, "largest_force_left_eV_per_angstrom": 0.052, "dopants": {"Sn": {"effective_coordination_number": 4.68, "oxygen_bond_angstrom": 2.005, "share_of_its_oxygens_on_Si": 0.58, "share_of_its_oxygens_on_Hf": 0.39}}, "Si_O_Si_bridges": 37, "oxygens_on_one_Si": 22, "O_O_bonds": 0}, "structure_from_the_learned_potentials": {"cell_angstrom": [10.5, 10.5, 29.0], "elements": "Si O O Si O O O O O O O O O O Si O O O O Si O Si O Si O O O Si O O Si O Si Si O O O O O Si O O Si Si Si Si Si O O O O O O Si Si O O O Si Si Si Si O O O O O O Si Si O O O O O Hf O O Hf Hf O O O Hf Hf O Hf O Hf O O Hf O O O O O O O O O O Hf Hf O Hf O Hf Hf Hf O O Hf O O O O O O O O Hf O O O O O O Hf O O Hf O Hf Hf O Hf O Hf Hf Hf O O O O O O Sn O Sn O O O O Sn O Sn O O Sn O O O Sn O O Sn Sn", "tags": "011000001100101101111111010100100110011011101011111001101100001100000110122221121212221222111222221221211121111121112211121121211222111122212122111111111111111111111111", "positions_angstrom": [[5.218, 5.362, 7.827], [2.796, 6.433, 10.044], [8.35, 5.877, 9.806], [4.324, 3.213, 5.938], [1.137, 1.319, 5.754], [6.629, 0.207, 5.956], [0.399, 10.289, 7.908], [4.559, 6.758, 7.268], [2.444, 3.855, 9.943], [3.478, 10.185, 10.617], [2.836, 3.386, 5.296], [2.194, 7.564, 6.484], [0.898, 8.469, 9.851], [7.838, 1.337, 8.074], [2.15, 2.495, 9.145], [0.33, 5.317, 9.868], [4.456, 1.588, 6.067], [9.018, 9.227, 9.568], [6.366, 5.477, 11.68], [9.78, 5.395, 14.405], [5.268, 5.238, 9.425], [4.447, 0.447, 9.535], [5.439, 8.396, 14.52], [8.495, 9.109, 17.186], [0.028, 6.51, 5.336], [10.359, 10.337, 11.605], [10.154, 7.907, 7.489], [1.838, 5.231, 10.445], [5.563, 3.87, 5.062], [4.366, 4.037, 7.361], [10.398, 1.388, 11.106], [4.326, 9.26, 6.115], [7.028, 4.199, 5.764], [9.46, 5.03, 8.986], [2.068, 5.085, 12.147], [3.38, 8.829, 8.48], [7.637, 2.713, 5.972], [5.818, 0.559, 10.455], [3.577, 1.766, 9.195], [1.472, 2.885, 6.032], [4.509, 3.813, 11.686], [9.444, 7.84, 11.831], [6.176, 9.992, 11.606], [0.607, 7.782, 6.166], [3.449, 4.332, 12.818], [0.201, 0.11, 6.287], [9.156, 9.299, 11.204], [8.507, 5.774, 15.43], [0.394, 2.302, 12.361], [8.446, 0.209, 17.637], [8.745, 2.908, 17.166], [1.792, 2.91, 7.624], [9.182, 0.542, 5.975], [5.739, 4.319, 10.668], [8.027, 2.326, 9.405], [9.522, 5.233, 7.385], [6.717, 3.14, 10.092], [0.954, 1.697, 9.91], [10.381, 8.952, 8.721], [7.81, 1.194, 6.472], [5.103, 0.162, 6.508], [3.623, 8.076, 7.054], [9.08, 3.467, 8.99], [8.853, 1.607, 10.606], [5.194, 0.178, 8.116], [0.514, 9.245, 5.451], [6.644, 5.122, 7.059], [0.252, 3.848, 5.559], [9.777, 5.136, 5.798], [5.308, 10.074, 14.516], [9.136, 1.25, 14.591], [8.309, 4.967, 5.076], [0.134, 4.425, 20.246], [5.468, 8.415, 22.113], [5.469, 5.696, 21.929], [1.971, 6.95, 23.511], [1.97, 5.696, 21.929], [3.703, 4.729, 20.226], [5.642, 5.549, 19.866], [5.466, 1.695, 23.502], [1.959, 10.279, 18.186], [3.716, 0.402, 23.867], [3.419, 5.084, 16.388], [7.217, 9.532, 22.399], [0.218, 4.287, 22.416], [1.965, 3.17, 22.12], [5.493, 8.903, 19.18], [7.215, 2.842, 23.936], [8.965, 1.695, 23.505], [8.968, 3.173, 22.124], [9.208, 5.004, 12.941], [3.641, 0.166, 17.023], [5.28, 0.405, 18.315], [7.217, 8.096, 23.933], [1.961, 0.446, 21.916], [8.972, 5.701, 21.935], [8.965, 0.448, 21.916], [1.97, 8.417, 22.112], [8.857, 5.186, 18.215], [0.216, 2.841, 23.938], [5.466, 0.444, 21.915], [0.337, 6.636, 14.3], [3.718, 4.285, 22.409], [1.736, 0.882, 19.895], [0.292, 6.932, 19.979], [0.964, 8.449, 18.839], [3.72, 8.098, 23.932], [1.867, 5.454, 19.665], [3.965, 6.875, 16.892], [7.241, 4.555, 16.862], [10.404, 1.757, 19.446], [9.735, 8.443, 17.984], [5.469, 6.948, 23.512], [7.042, 7.141, 19.888], [3.384, 1.935, 19.899], [5.825, 4.15, 18.338], [7.215, 0.4, 23.872], [3.721, 5.653, 23.884], [6.009, 6.16, 16.323], [7.185, 7.086, 13.347], [0.111, 4.123, 15.01], [3.719, 9.533, 22.395], [4.782, 6.964, 18.822], [1.458, 1.835, 15.819], [7.219, 5.653, 23.889], [1.48, 4.059, 18.036], [8.969, 8.419, 22.121], [0.392, 9.758, 20.274], [8.764, 6.203, 19.964], [5.468, 3.169, 22.117], [0.226, 5.654, 23.892], [1.965, 1.695, 23.504], [7.407, 4.657, 20.392], [5.104, 2.262, 18.991], [7.221, 7.501, 15.352], [7.073, 8.385, 17.435], [0.22, 9.535, 22.397], [0.213, 0.4, 23.872], [8.971, 6.952, 23.517], [8.442, 0.726, 19.784], [7.218, 4.287, 22.414], [3.901, 2.226, 17.22], [3.716, 2.842, 23.933], [0.223, 8.098, 23.931], [4.071, 5.73, 13.546], [3.874, 0.036, 15.08], [7.06, 1.992, 19.658], [2.79, 8.39, 10.306], [3.172, 7.921, 12.382], [2.629, 3.388, 16.162], [5.53, 0.025, 12.995], [6.656, 3.043, 15.796], [6.456, 0.098, 15.524], [2.248, 6.931, 18.306], [5.25, 7.196, 12.706], [8.7, 8.818, 15.609], [0.253, 2.27, 14.292], [7.244, 9.719, 20.188], [2.81, 7.666, 15.456], [7.822, 1.449, 16.003], [3.866, 9.392, 20.248], [2.934, 3.401, 14.02], [7.76, 9.85, 11.813], [10.103, 3.528, 18.464], [4.356, 8.861, 17.361], [5.617, 8.468, 11.248], [2.2, 6.896, 13.795], [8.276, 6.267, 11.755]]}, "structure_after_r2SCAN": {"cell_angstrom": [10.5, 10.5, 29.0], "elements": "Si O O Si O O O O O O O O O O Si O O O O Si O Si O Si O O O Si O O Si O Si Si O O O O O Si O O Si Si Si Si Si O O O O O O Si Si O O O Si Si Si Si O O O O O O Si Si O O O O O Hf O O Hf Hf O O O Hf Hf O Hf O Hf O O Hf O O O O O O O O O O Hf Hf O Hf O Hf Hf Hf O O Hf O O O O O O O O Hf O O O O O O Hf O O Hf O Hf Hf O Hf O Hf Hf Hf O O O O O O Sn O Sn O O O O Sn O Sn O O Sn O O O Sn O O Sn Sn", "tags": "011000001100101101111111010100100110011011101011111001101100001100000110122221121212221222111222221221211121111121112211121121211222111122212122111111111111111111111111", "positions_angstrom": [[5.218, 5.362, 7.827], [2.783, 6.418, 10.003], [8.32, 5.882, 9.722], [4.324, 3.213, 5.938], [1.137, 1.319, 5.754], [6.629, 0.207, 5.956], [0.399, 10.289, 7.908], [4.559, 6.758, 7.268], [2.39, 3.822, 9.948], [3.53, 10.158, 10.618], [2.836, 3.386, 5.296], [2.194, 7.564, 6.484], [0.901, 8.482, 9.856], [7.838, 1.337, 8.074], [2.156, 2.465, 9.128], [0.304, 5.344, 9.874], [4.456, 1.588, 6.067], [9.02, 9.226, 9.56], [6.389, 5.41, 11.636], [9.847, 5.271, 14.216], [5.266, 5.233, 9.42], [4.471, 0.447, 9.534], [5.45, 8.229, 14.385], [8.629, 8.918, 16.979], [0.028, 6.51, 5.336], [10.385, 10.316, 11.6], [10.154, 7.907, 7.489], [1.822, 5.221, 10.408], [5.563, 3.87, 5.062], [4.366, 4.037, 7.361], [10.426, 1.35, 11.051], [4.326, 9.26, 6.115], [7.028, 4.199, 5.764], [9.46, 5.019, 8.968], [2.095, 5.063, 12.112], [3.38, 8.829, 8.48], [7.637, 2.713, 5.972], [5.874, 0.53, 10.41], [3.599, 1.771, 9.218], [1.472, 2.885, 6.032], [4.523, 3.732, 11.592], [9.512, 7.794, 11.774], [6.224, 9.906, 11.502], [0.607, 7.782, 6.166], [3.49, 4.265, 12.722], [0.201, 0.11, 6.287], [9.196, 9.264, 11.193], [8.571, 5.661, 15.213], [0.48, 2.289, 12.262], [8.608, 0.016, 17.401], [8.835, 2.684, 16.947], [1.792, 2.91, 7.624], [9.182, 0.542, 5.975], [5.758, 4.272, 10.617], [8.056, 2.308, 9.39], [9.522, 5.233, 7.385], [6.741, 3.112, 10.048], [0.97, 1.619, 9.845], [10.381, 8.952, 8.721], [7.81, 1.194, 6.472], [5.103, 0.162, 6.508], [3.623, 8.076, 7.054], [9.121, 3.452, 9.008], [8.874, 1.574, 10.588], [5.194, 0.178, 8.116], [0.514, 9.245, 5.451], [6.644, 5.122, 7.059], [0.252, 3.848, 5.559], [9.777, 5.136, 5.798], [5.334, 9.905, 14.372], [9.286, 1.039, 14.408], [8.309, 4.967, 5.076], [0.302, 4.193, 19.952], [5.641, 8.169, 21.811], [5.642, 5.45, 21.626], [2.144, 6.705, 23.208], [2.144, 5.451, 21.626], [3.893, 4.466, 19.919], [5.827, 5.341, 19.57], [5.639, 1.449, 23.2], [2.063, 10.037, 17.906], [3.889, 0.156, 23.564], [3.64, 4.887, 16.24], [7.39, 9.287, 22.097], [0.392, 4.042, 22.114], [2.138, 2.924, 21.818], [5.657, 8.714, 18.935], [7.388, 2.596, 23.634], [9.138, 1.449, 23.202], [9.141, 2.928, 21.821], [9.264, 4.902, 12.753], [3.774, -0.015, 16.864], [5.467, 0.227, 18.106], [7.39, 7.851, 23.63], [2.134, 0.201, 21.613], [9.145, 5.456, 21.632], [9.138, 0.202, 21.613], [2.143, 8.171, 21.81], [9.04, 4.981, 17.91], [0.389, 2.596, 23.636], [5.639, 0.198, 21.612], [0.383, 6.519, 14.136], [3.891, 4.039, 22.107], [1.873, 0.633, 19.617], [0.478, 6.692, 19.712], [1.092, 8.205, 18.548], [3.893, 7.853, 23.629], [2.048, 5.222, 19.391], [4.112, 6.713, 16.672], [7.389, 4.37, 16.579], [10.558, 1.543, 19.162], [9.8, 8.172, 17.809], [5.642, 6.703, 23.209], [7.228, 6.914, 19.589], [3.503, 1.683, 19.583], [6.017, 3.93, 18.06], [7.388, 0.155, 23.569], [3.894, 5.408, 23.581], [6.138, 6.006, 16.122], [7.247, 7.075, 13.176], [0.113, 3.991, 14.862], [3.892, 9.288, 22.093], [4.931, 6.782, 18.594], [1.552, 1.715, 15.691], [7.392, 5.408, 23.587], [1.628, 3.845, 17.757], [9.142, 8.174, 21.819], [0.549, 9.506, 19.988], [8.948, 5.99, 19.666], [5.642, 2.923, 21.815], [0.399, 5.409, 23.59], [2.138, 1.449, 23.201], [7.592, 4.44, 20.089], [5.274, 2.07, 18.773], [7.305, 7.378, 15.176], [7.178, 8.253, 17.222], [0.393, 9.29, 22.095], [0.386, 0.154, 23.57], [9.144, 6.706, 23.215], [8.607, 0.524, 19.518], [7.391, 4.042, 22.112], [4.122, 2.043, 16.97], [3.889, 2.597, 23.63], [0.396, 7.852, 23.628], [4.131, 5.655, 13.428], [3.902, -0.126, 14.926], [7.228, 1.786, 19.445], [2.794, 8.384, 10.278], [3.235, 7.873, 12.306], [2.806, 3.212, 16.005], [5.518, -0.109, 12.871], [6.846, 2.884, 15.458], [6.516, -0.085, 15.352], [2.422, 6.715, 18.076], [5.298, 7.107, 12.555], [8.838, 8.645, 15.408], [0.355, 2.145, 14.178], [7.419, 9.505, 19.915], [2.818, 7.499, 15.345], [7.924, 1.241, 15.763], [3.979, 9.196, 19.957], [2.985, 3.305, 13.899], [7.794, 9.791, 11.804], [10.25, 3.309, 18.178], [4.537, 8.695, 17.122], [5.693, 8.381, 11.107], [2.239, 6.8, 13.654], [8.33, 6.231, 11.655]]}, "run_times": ["melt and quench of 2 cells with the learned potential PET-MAD, 64 runs (168 atoms): 2,210 to 6,397 s each on 4 vCPUs (AMD EPYC, Intel Xeon).", "r²SCAN relaxation, 126 runs (168 atoms): 108 to 1,826 s each on 16 vCPUs (AMD EPYC, Intel Xeon).", "HSE06 single point, 4 runs (168 atoms): 455 to 894 s each on 16 vCPUs (AMD EPYC, Intel Xeon)."]}